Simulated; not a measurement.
{"material": "amorphous La₆₁Y₃₉ oxide", "nominal_atomic_percent": {"La": 24.4, "O": 60.0, "Y": 15.6}, "how_its_cells_were_made": "The learned potential PET-MAD-S 1.6 cooled 6 melts of about 100 atoms (starting temperature 3900 to 4400 K) at 86 to 280 K/ps, with its pressure corrected to DFT's, to 45% of their starting temperature, and then to 300 K in a few ps. VASP, in r²SCAN+rVV10 without spin, then relaxed each glass's atoms and volume at 0 K. Springs kept the hot anions from pairing. So fast a quench leaves more disorder than a real glass has, and the composition may really crystallise or unmix.", "cell": "Number 3 of 6. One cell's values scatter about the glass's.", "atoms_in_the_cell": {"La": 24, "O": 60, "Y": 16}, "structure": {"method": "A learned potential's quench, last relaxed in r²SCAN+rVV10 by our DFT code.", "cubic_cell_side_angstrom": 11.811, "positions_angstrom": {"La": [[6.79, 1.96, 1.33], [5.76, 5.11, 3.12], [9.43, 10.51, 2.02], [5.38, 1.91, 4.99], [9.66, 1.59, 11.12], [0.53, 5.62, 0.89], [10.89, 5.11, 8.51], [4.81, 8.44, 9.4], [7.4, 7.63, 0.69], [9.69, 9.78, 7.96], [1.17, 9.64, 2.05], [11.44, 2.03, 2.46], [2.53, 4.53, 3.54], [11.4, 7.6, 5.13], [5.78, 10.9, 7.06], [7.4, 10.91, 10.47], [4.8, 5.25, 6.73], [2.99, 1.11, 2.38], [4.72, 2.38, 9.23], [5.56, 10.54, 2.79], [1.63, 2.51, 11.04], [7.53, 8.1, 4.84], [3.54, 8.49, 5.15], [7.79, 2.77, 8.4]], "O": [[9.99, 2.81, 9.14], [11.15, 10.07, 0.52], [1.15, 0.54, 6.63], [1.1, 5.85, 4.78], [9.25, 11.73, 9.34], [10.35, 5.78, 6.08], [3.47, 9.06, 2.8], [2.57, 9.93, 9.81], [7.1, 1.08, 6.68], [7.09, 0.7, 3.53], [4.94, 2.94, 2.77], [10.22, 0.3, 3.62], [5.28, 11.09, 9.35], [6.58, 6.97, 10.35], [3.65, 9.84, 7.21], [7.01, 1.9, 10.44], [0.85, 6.61, 8.5], [5.68, 9.49, 5.06], [0.72, 4.61, 10.53], [9.45, 3.03, 5.26], [7.56, 9.12, 2.61], [9.4, 8.75, 5.89], [8.58, 4.86, 7.94], [9.31, 2.72, 1.37], [0.92, 7.81, 0.29], [3.11, 3.85, 8.06], [6.43, 3.97, 5.37], [4.03, 1.17, 7.18], [3.16, 0.99, 10.09], [7.0, 4.46, 1.01], [8.21, 0.11, 0.62], [4.45, 6.44, 4.65], [11.09, 4.51, 2.79], [8.68, 9.18, 11.48], [9.84, 6.46, 0.6], [3.79, 6.72, 10.72], [1.16, 11.74, 3.24], [2.51, 6.09, 1.88], [1.67, 3.08, 1.53], [2.21, 11.24, 0.64], [0.9, 9.19, 6.21], [3.76, 3.81, 10.82], [11.63, 9.49, 9.37], [6.92, 6.6, 6.51], [1.18, 2.76, 4.4], [10.15, 11.75, 6.44], [8.01, 5.89, 3.59], [3.57, 7.07, 7.91], [5.37, 6.56, 1.29], [0.65, 0.77, 9.35], [9.75, 7.34, 9.15], [5.96, 4.44, 8.94], [5.18, 9.26, 11.8], [4.2, 0.14, 4.03], [3.73, 3.61, 5.34], [11.27, 9.37, 3.54], [11.68, 1.17, 0.26], [0.19, 3.34, 7.11], [4.99, 0.38, 1.09], [7.26, 9.25, 8.3]], "Y": [[11.42, 4.16, 5.09], [3.6, 7.66, 0.92], [4.01, 11.11, 11.25], [0.65, 11.0, 10.83], [0.03, 11.14, 5.02], [8.73, 1.02, 5.04], [2.53, 5.48, 9.39], [2.61, 11.62, 8.16], [8.31, 4.94, 5.71], [9.1, 4.84, 1.89], [7.76, 6.83, 8.55], [1.56, 8.56, 8.24], [11.15, 1.38, 7.81], [5.48, 5.18, 11.15], [10.66, 8.2, 11.06], [2.2, 2.56, 6.46]]}}, "density": {"method": "The volume that VASP's r²SCAN+rVV10 gave after the learned potential's quench.", "known_error": "It was 4% from the measured density (root mean square) in 45 oxide glasses and dense films.", "g_per_cm3": 5.76}, "thermal_conductivity": {"method": "Calculated by the harmonic theory of Allen and Feldman, in r²SCAN+rVV10 without spin, by our plane-wave PAW DFT code. That relaxed the cell's atoms again at its volume, to 0.003 eV/Å, and found its force constants by perturbation theory, at 500 eV and Γ. They were interpolated to 4×4×4 wavevectors, with the long-ranged forces of the Born charges. A mode's diffusivity sums its couplings to the others by the heat flux, and we gave that sum's delta function a Gaussian's standard deviation of 0.85 meV, which is four spacings of the lower half of the modes. The modes have Bose–Einstein statistics, and the structure is frozen at every temperature. Anharmonicity, the long free paths of sound waves, any electrons' heat and a film's interfaces are left out.", "known_error": "It usually reads low, and it failed its check on films. For about 55 bulk oxide glasses at room temperature, it gave a median 0.8 of the measured value, and 0.65 to 1.1 for eight in ten. About a quarter of those were measured as diffusivities, which we multiplied by our own heat capacities. For 19 oxide and nitride films the median was 0.8 too, but that range was 0.5 to 1.6, and it predicted the changes between one laboratory's films no better than assuming none. In–Zn and In–Ga–Zn oxides read 0.45 to 0.75, and no oxide of Hf or Zr could be checked. Other temperatures are nearly unchecked, and the cold values can be much lower still, as Si₃N₄'s was at 100 K.", "cautions": ["Some of these results are doubtful; see the notes after them."], "at_300_k_w_per_m_k": 0.756, "along_x_y_and_z_at_300_k_w_per_m_k": [0.805, 0.77, 0.693], "by_temperature_w_per_m_k": {"100 K": 0.455, "150 K": 0.589, "200 K": 0.672, "250 K": 0.723, "300 K": 0.756, "400 K": 0.794, "500 K": 0.813, "600 K": 0.824}, "notes_on_the_results": {"cautions": ["In this cell, some interpolated modes away from Γ are imaginary, and are left out."]}}, "dielectric_response": {"method": "Perturbation theory in r²SCAN+rVV10 by our DFT code, on a shifted 2×2×2 mesh, with the ions' part from the harmonic modes at Γ. One soft mode can dominate that part in a cell.", "known_error": "These weren't themselves checked against measurements. In 356 oxide cells both constants were a median 2% above those of a method in VASP, whose static constant erred by about 25% against measured oxides. That one was 1.6 to 1.8 times too high for five of nine films with much La or Zr, and only 0.4 to 0.6 of the four highest measured constants, those of Nb₂O₅, SrTa₂O₆, LaLuO₃ and a bismuth borate.", "electronic_dielectric_constant": 4.15, "static_dielectric_constant": 25.5, "mean_born_charges_e": {"La": 4.01, "O": -2.59, "Y": 3.68}}, "notes_on_the_results": {"remarks": ["2 of the 6 melts showed Bragg peaks at first, and ended amorphous only when cooled again, faster."]}, "run_times": ["r²SCAN+rVV10 relaxation, perturbation theory with a field and Allen–Feldman sums in our DFT code (100 atoms): 709 s on 16 vCPUs (AMD EPYC)."]}